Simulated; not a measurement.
{"material": "amorphous SiO₂/largely crystalline HfO₂ with an oxide layer of Pr", "family": "dipole layers between amorphous silica and largely crystalline hafnia", "design": {"dopant": "Pr", "codopant": null, "share": 50}, "added_cations_1e14_per_cm2": {"Pr": 7.26}, "method": "Learned potentials made this structure. NEP89 quenched the two films, and PET-MAD relaxed them, and then, with every mass set to 25 u, melted the middle of the stack at 5000 K, held it at 3200 K for 4.5 ps, cooled it to 1400 K in 9 ps and then to 100 K, and relaxed it. r²SCAN in our DFT code at 500 eV (PAW, Γ point, dipole correction) then relaxed it for up to 12 steps, towards 0.12 eV/Å. Atoms tagged 0 stayed where the potentials put them, and those tagged 2 moved as one body. The undoped stacks' and crystalline oxides' values were calculated beforehand in our DFT code, with the same PAW files. A threshold shift is the vacuum step of a blank, which is the same stack with a layer of HfO₂, less this stack's. The learned potential is poor for open 4f shells, so it melted La in place of Pr, and only the DFT relaxation tells the two apart. There Pr is trivalent, with its 4f electrons held in the core, so their levels are left out of the gap.", "check_against_measurements": "This method missed its check: for six elements, differences between mean shifts were 0.32 V off, where 0.25 was allowed and predicting no change gives 0.44. That supports a large change's direction, and not its size. The other quantities are unchecked. No measured shift was compared for Pr.", "limits": "There is no silicon channel, gate metal or fixed charge, and the layer was put at the interface by hand. The potentials have no explicit long-range electrostatics. PET-MAD's energies favour large dipoles more than r²SCAN's do, so it probably exaggerates differences between layers. The slab's free faces can set its gap. The melt's height is fixed by an assumed volume for each oxide, which the added thickness mostly repeats.", "note": "This is one small glass. Its step scatters from glass to glass by 0.6 to 1.2 V, depending on the layer, so only the mean of many is a prediction. A state's shares are as our DFT code divides it among the atoms, and another division would give other shares.", "caution": "Some of these results are doubtful; see the notes after them.", "zero_of_the_shifts": "The blank only adds HfO₂ to HfO₂, which should shift nothing, yet its vacuum step lies 0.26 ± 0.05 V from that of the stack with no layer, for an unknown cause. So the zero of these shifts is unsure by about that much, and those from the blank were mostly more negative than the measured ones.", "threshold_shift_of_all_cells_V": {"mean": -0.682, "standard_error": 0.071, "cells": 128, "mean_from_the_stack_with_no_layer": -0.417}, "r2SCAN": {"vacuum_step_hafnia_less_silica_eV": -2.011, "slab_gap_eV": 3.329, "highest_filled_state_shares": {"O": 0.95, "Si": 0.04, "Hf": 0.0, "Pr": 0.02}, "lowest_empty_state_shares": {"O": 0.41, "Si": 0.0, "Hf": 0.53, "Pr": 0.06}, "threshold_shift_V": 1.127, "largest_force_left_eV_per_angstrom": 0.114, "dopants": {"Pr": {"effective_coordination_number": 5.63, "oxygen_bond_angstrom": 2.413, "share_of_its_oxygens_on_Si": 0.35, "share_of_its_oxygens_on_Hf": 0.7}}, "Si_O_Si_bridges": 42, "oxygens_on_one_Si": 12, "O_O_bonds": 0}, "structure_from_the_learned_potentials": {"cell_angstrom": [10.5, 10.5, 29.0], "elements": "O Si O O O O Si O O O Si O O Si O O Si Si Si O O Si O O O Si Si O Si O O O Si O O Si Si O O Si O Si O Si O O O O Si Si O O Si O O Si O O Si O O O O O O O Si O O O Si O O O Hf O O O O O Hf O O Hf O O Hf O O O Hf O O O Hf O O O Hf O Hf O O O O O O O O O O O Hf O O Hf Hf Hf O O Hf O O Hf Hf Hf Hf Hf Hf Hf O O O Hf Hf Hf O O O O O O Hf O O Pr O Pr O O O Pr O Pr O O Pr O O O Pr O Pr Pr", "tags": "01001000101100110111010010110011010010011000100000010010000101110110111111221222111211221221211221211122211212222211212222212122211111112111121211111111111111111111", "positions_angstrom": [[7.891, 5.193, 6.156], [9.269, 1.79, 10.305], [6.822, 0.282, 7.886], [1.609, 0.13, 7.836], [1.702, 1.892, 10.173], [0.536, 1.276, 5.715], [8.693, 3.921, 6.82], [8.406, 7.182, 7.857], [3.319, 2.81, 12.311], [0.491, 7.145, 7.75], [8.837, 4.591, 9.919], [7.749, 1.805, 9.698], [2.058, 3.404, 5.206], [9.74, 7.282, 8.796], [9.519, 6.064, 9.916], [7.072, 8.803, 9.68], [4.563, 2.6, 8.094], [4.399, 9.191, 10.791], [1.816, 5.896, 11.308], [7.292, 4.508, 10.356], [5.439, 8.671, 7.589], [10.089, 8.253, 11.481], [3.94, 5.146, 5.067], [1.858, 6.798, 5.476], [2.308, 6.088, 9.757], [4.308, 0.776, 5.766], [5.973, 5.329, 10.778], [3.218, 9.797, 11.625], [6.03, 9.64, 8.74], [7.02, 7.79, 5.683], [4.637, 9.494, 14.898], [9.116, 0.881, 11.58], [7.302, 1.797, 8.152], [10.048, 8.493, 9.842], [4.41, 7.724, 5.321], [0.564, 7.515, 6.153], [7.02, 8.225, 11.203], [9.622, 7.086, 5.525], [4.414, 2.258, 5.017], [1.846, 2.72, 11.625], [0.277, 9.283, 12.514], [1.221, 1.483, 8.638], [6.127, 2.892, 8.192], [3.434, 6.524, 5.803], [2.996, 6.366, 12.336], [3.928, 3.719, 7.14], [5.436, 10.142, 5.408], [4.317, 1.161, 7.358], [8.194, 6.815, 6.277], [3.628, 3.622, 5.551], [8.135, 2.38, 6.868], [5.537, 1.19, 13.502], [0.884, 2.815, 6.135], [3.536, 6.479, 7.413], [10.113, 1.326, 8.98], [1.424, 10.497, 6.214], [8.848, 4.271, 8.381], [2.868, 0.084, 5.478], [5.616, 8.594, 5.972], [5.386, 4.48, 12.007], [0.703, 9.109, 5.896], [6.572, 6.704, 11.31], [1.436, 4.34, 11.5], [4.979, 10.339, 9.755], [10.112, 3.799, 6.047], [4.065, 2.607, 9.588], [3.709, 6.517, 9.053], [1.507, 2.741, 7.651], [4.951, 5.567, 9.53], [8.479, 8.283, 11.918], [4.939, 0.63, 14.873], [4.064, 7.956, 9.789], [10.016, 0.885, 20.264], [2.956, 6.944, 15.059], [10.063, 0.513, 22.453], [8.316, 9.897, 22.166], [8.75, 8.866, 19.304], [6.564, 9.575, 23.978], [8.314, 7.173, 21.974], [8.311, 1.923, 21.967], [1.734, 1.364, 16.067], [5.69, 6.166, 15.047], [3.583, 1.447, 15.339], [4.812, 8.427, 23.556], [1.48, 5.972, 17.978], [3.041, 0.795, 20.332], [1.312, 8.429, 23.559], [1.312, 4.65, 22.169], [6.451, 2.798, 18.747], [4.812, 9.898, 22.164], [8.312, 3.174, 23.553], [1.423, 0.655, 17.993], [8.313, 4.648, 22.167], [3.685, 3.319, 19.274], [8.126, 7.036, 19.772], [3.064, 1.882, 23.923], [3.067, 7.133, 23.931], [0.069, 2.264, 15.548], [6.563, 5.762, 22.458], [6.268, 8.239, 19.435], [7.551, 6.302, 16.134], [8.11, 6.13, 18.022], [4.81, 4.65, 22.168], [6.559, 7.134, 23.926], [6.562, 1.882, 23.921], [3.229, 8.287, 19.973], [9.665, 3.395, 19.117], [4.809, 7.174, 21.971], [6.611, 8.073, 16.506], [4.81, 1.923, 21.967], [10.059, 1.881, 23.926], [1.312, 9.898, 22.166], [3.062, 0.513, 22.452], [1.309, 7.176, 21.977], [3.214, 8.776, 17.114], [8.311, 2.075, 19.776], [8.314, 8.426, 23.557], [3.224, 4.719, 17.924], [3.061, 9.575, 23.979], [1.309, 1.926, 21.969], [4.811, 3.174, 23.553], [10.064, 9.573, 23.982], [10.06, 7.131, 23.935], [1.418, 6.972, 19.803], [10.062, 5.764, 22.461], [10.007, 10.114, 18.482], [1.311, 3.176, 23.555], [6.564, 0.511, 22.451], [3.061, 5.764, 22.46], [6.134, 2.987, 16.799], [9.5, 6.299, 15.674], [10.068, 6.262, 20.276], [3.017, 5.732, 20.217], [2.922, 9.814, 18.75], [4.862, 1.773, 19.84], [4.849, 6.972, 19.818], [6.562, 4.322, 23.981], [8.507, 1.006, 18.12], [6.086, 1.108, 16.04], [4.631, 0.398, 18.395], [1.002, 8.668, 18.756], [10.062, 4.322, 23.983], [4.6, 7.695, 16.009], [3.06, 4.322, 23.983], [4.471, 6.405, 17.862], [10.032, 4.178, 16.896], [9.705, 9.392, 16.698], [9.895, 0.728, 13.645], [4.472, 3.973, 16.497], [0.598, 6.95, 11.739], [6.502, 5.854, 20.38], [6.775, 9.892, 17.895], [1.349, 10.165, 15.039], [2.43, 8.719, 13.368], [6.63, 0.816, 20.339], [1.789, 3.356, 17.313], [1.328, 2.546, 19.724], [0.91, 1.982, 12.716], [9.577, 3.376, 10.686], [5.689, 8.967, 11.816], [4.03, 4.898, 13.811], [7.564, 4.163, 16.169], [0.826, 7.877, 16.343], [5.275, 2.066, 11.389]]}, "structure_after_r2SCAN": {"cell_angstrom": [10.5, 10.5, 29.0], "elements": "O Si O O O O Si O O O Si O O Si O O Si Si Si O O Si O O O Si Si O Si O O O Si O O Si Si O O Si O Si O Si O O O O Si Si O O Si O O Si O O Si O O O O O O O Si O O O Si O O O Hf O O O O O Hf O O Hf O O Hf O O O Hf O O O Hf O O O Hf O Hf O O O O O O O O O O O Hf O O Hf Hf Hf O O Hf O O Hf Hf Hf Hf Hf Hf Hf O O O Hf Hf Hf O O O O O O Hf O O Pr O Pr O O O Pr O Pr O O Pr O O O Pr O Pr Pr", "tags": "01001000101100110111010010110011010010011000100000010010000101110110111111221222111211221221211221211122211212222211212222212122211111112111121211111111111111111111", "positions_angstrom": [[7.891, 5.193, 6.156], [9.244, 1.787, 10.301], [6.822, 0.282, 7.886], [1.609, 0.13, 7.836], [1.679, 1.875, 10.186], [0.536, 1.276, 5.715], [8.693, 3.921, 6.82], [8.406, 7.182, 7.857], [3.27, 2.678, 12.333], [0.491, 7.145, 7.75], [8.838, 4.588, 9.916], [7.726, 1.835, 9.698], [2.058, 3.404, 5.206], [9.74, 7.282, 8.796], [9.528, 6.063, 9.916], [7.052, 8.76, 9.672], [4.563, 2.6, 8.094], [4.374, 9.151, 10.79], [1.814, 5.876, 11.255], [7.3, 4.53, 10.351], [5.439, 8.671, 7.589], [10.049, 8.188, 11.438], [3.94, 5.146, 5.067], [1.858, 6.798, 5.476], [2.266, 6.039, 9.7], [4.308, 0.776, 5.766], [5.936, 5.27, 10.77], [3.195, 9.759, 11.623], [6.03, 9.64, 8.74], [7.02, 7.79, 5.683], [4.378, 9.191, 14.812], [9.007, 0.854, 11.547], [7.302, 1.797, 8.152], [10.042, 8.498, 9.826], [4.41, 7.724, 5.321], [0.564, 7.515, 6.153], [6.972, 8.158, 11.184], [9.622, 7.086, 5.525], [4.414, 2.258, 5.017], [1.794, 2.658, 11.647], [0.23, 9.234, 12.437], [1.221, 1.483, 8.638], [6.127, 2.892, 8.192], [3.434, 6.524, 5.803], [3.027, 6.387, 12.213], [3.928, 3.719, 7.14], [5.436, 10.142, 5.408], [4.317, 1.161, 7.358], [8.194, 6.815, 6.277], [3.628, 3.622, 5.551], [8.135, 2.38, 6.868], [5.314, 0.939, 13.472], [0.884, 2.815, 6.135], [3.536, 6.479, 7.413], [10.105, 1.329, 8.983], [1.424, 10.497, 6.214], [8.848, 4.271, 8.381], [2.868, 0.084, 5.478], [5.616, 8.594, 5.972], [5.351, 4.337, 11.945], [0.703, 9.109, 5.896], [6.465, 6.658, 11.363], [1.49, 4.325, 11.581], [4.971, 10.316, 9.766], [10.112, 3.799, 6.047], [4.042, 2.579, 9.578], [3.693, 6.489, 9.041], [1.507, 2.741, 7.651], [4.921, 5.527, 9.522], [8.45, 8.174, 11.878], [4.698, 0.328, 14.807], [4.035, 7.927, 9.779], [9.67, 0.456, 20.114], [2.672, 6.662, 14.92], [9.711, 0.092, 22.299], [7.964, 9.476, 22.012], [8.387, 8.465, 19.054], [6.212, 9.154, 23.824], [7.962, 6.752, 21.82], [7.959, 1.502, 21.812], [1.49, 1.084, 16.01], [5.421, 5.815, 14.96], [3.353, 1.133, 15.312], [4.46, 8.006, 23.401], [1.134, 5.614, 17.808], [2.703, 0.372, 20.2], [0.96, 8.008, 23.404], [0.96, 4.229, 22.014], [6.114, 2.415, 18.617], [4.46, 9.476, 22.009], [7.96, 2.753, 23.398], [1.105, 0.294, 17.889], [7.961, 4.227, 22.012], [3.333, 2.901, 19.178], [7.771, 6.659, 19.621], [2.712, 1.461, 23.768], [2.715, 6.712, 23.777], [-0.212, 1.955, 15.496], [6.211, 5.341, 22.303], [5.924, 7.864, 19.343], [7.28, 5.95, 16.01], [7.797, 5.707, 17.9], [4.458, 4.228, 22.013], [6.207, 6.713, 23.772], [6.21, 1.461, 23.766], [2.862, 7.882, 19.856], [9.349, 2.992, 19.003], [4.457, 6.753, 21.817], [6.317, 7.7, 16.435], [4.458, 1.502, 21.812], [9.707, 1.46, 23.771], [0.96, 9.477, 22.011], [2.71, 0.092, 22.297], [0.957, 6.755, 21.822], [2.916, 8.391, 17.008], [7.996, 1.667, 19.626], [7.962, 8.005, 23.403], [2.903, 4.342, 17.855], [2.709, 9.154, 23.824], [0.957, 1.504, 21.814], [4.459, 2.753, 23.398], [9.712, 9.152, 23.828], [9.708, 6.71, 23.78], [1.065, 6.584, 19.642], [9.71, 5.343, 22.306], [9.672, 9.718, 18.261], [0.959, 2.755, 23.4], [6.212, 0.09, 22.296], [2.709, 5.343, 22.305], [5.839, 2.648, 16.672], [9.246, 5.947, 15.595], [9.718, 5.885, 20.132], [2.659, 5.317, 20.04], [2.572, 9.412, 18.634], [4.526, 1.367, 19.692], [4.513, 6.6, 19.683], [6.21, 3.901, 23.826], [8.178, 0.622, 17.958], [5.83, 0.741, 15.997], [4.293, -0.019, 18.274], [0.659, 8.281, 18.603], [9.71, 3.9, 23.828], [4.315, 7.339, 15.924], [2.708, 3.901, 23.828], [4.131, 6.054, 17.737], [9.728, 3.871, 16.817], [9.447, 9.046, 16.476], [9.832, 0.568, 13.584], [4.175, 3.644, 16.436], [0.593, 6.908, 11.734], [6.148, 5.454, 20.226], [6.439, 9.549, 17.8], [1.144, 9.906, 14.979], [2.332, 8.584, 13.295], [6.298, 0.405, 20.181], [1.481, 2.999, 17.244], [0.992, 2.079, 19.56], [0.823, 1.988, 12.735], [9.583, 3.369, 10.683], [5.679, 8.95, 11.803], [3.793, 4.711, 13.63], [7.294, 3.794, 16.061], [0.587, 7.478, 16.192], [5.225, 1.948, 11.378]]}, "notes_on_the_results": {"known_limit": "Where our DFT code holds a lanthanide's 4f shell in the core, it uses pslibrary's PAW files with an added f projector. That projector was set by agreement with VASP, so a repeat in VASP isn't wholly independent. "}, "run_times": ["melt and quench of 2 cells with the learned potential PET-MAD, 64 runs (164 atoms): 1,977 to 4,476 s each on 4 vCPUs (AMD EPYC, Intel Xeon).", "r²SCAN relaxation in our DFT code, 128 runs (164 atoms): 141 to 1,120 s each on 16 vCPUs (AMD EPYC, Intel Xeon).", "HSE06 single point in our DFT code, 4 runs (164 atoms): 504 to 854 s each on 16 vCPUs (AMD EPYC, Intel Xeon)."]}